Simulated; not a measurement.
{"material": "monolayer ZrS₂ on NbN(100)", "family": "contacts to monolayer semiconductors", "design": {"channel": "ZrS2", "contact": "NbN", "face": null}, "system": "monolayer ZrS₂ on NbN(100)", "channel": "ZrS₂", "contact": "NbN", "contact_structure": "rock salt", "contact_face": "(100)", "method": "One unstrained sheet on a slab of the contact, relaxed in r²SCAN+rVV10 by our DFT code, with 0.1 eV of Gaussian smearing, from a structure that the learned potential PET-MAD had chosen and relaxed. The free sheet's HSE06 band edges, with spin–orbit shifts from r²SCAN in VASP, are placed by the electrostatic potential at the sheet's innermost atoms. The values are the cells' weighted mean.", "check_against_measurements": {"summary": "Against published spectra of 18 monolayers on clean conductors (such as those of Bruix et al.), hole barriers were 0.20 eV off (root mean square, and 0.64 at worst), and the change from one channel to another 0.13 eV off, while three monolayer transistors' electron barriers (Xing et al. and Liu et al.) were 0.16 to 0.63 eV under the calculated ones. The change from one contact to another is much less sure: in those spectra it was 0.23 eV off, no better than predicting no change (0.20), and in devices, mostly of thicker flakes that were calculated as one sheet, it was 0.34 eV off against 0.42, a gain that rests on one laboratory's series, with only 5 of 14 large calculated changes measured at half their size or more. One more measured contact gave no result, as its relaxation didn't settle. A later comparison, with one spectrum each of MoSSe, WSSe, PtTe₂, phosphorene, arsenene and PbI₂ (such as that of Sakano et al.), was worse: their hole barriers were 0.38 eV off (0.73 for phosphorene), and a change of channel 0.41 eV, against 0.73 for predicting none. Beyond those, only the dichalcogenides of Mo and W, PtSe₂, InSe and GaSe were compared. The other properties, the metallic compounds and most of the other contacts weren't.", "properties": {"electron barrier": {"bar": "missed, with an error of 0.23 eV in a change of contact in spectra, against 0.20 for predicting no change, though it met the bar in devices and, over all the spectra, for a change of channel", "least_change_taken_as_resolved": "0.45 eV"}, "hole barrier": {"bar": "missed, with an error of 0.23 eV in a change of contact in spectra, against 0.20 for predicting no change, though it met the bar in devices and, over all the spectra, for a change of channel", "least_change_taken_as_resolved": "0.45 eV"}}, "failed": {"a barrier's change between two contacts, against spectra": "an error in a change of 0.23 eV, against a bar of 0.40 and 0.20 for predicting no change, though it beat that against devices"}}, "limits": "This is an ideal, clean and static contact to an undoped sheet, unlike a metal that is evaporated straight onto one. The free sheet's edges are moved rigidly, which leaves out the contact's screening of the gap and the mixing of their states. Barriers read from transistors can be far lower. Only pure Fe, Co and Ni have spin, and no charge density wave is looked for, though a contact's free top layer can relax into one. The sheet can shift one thin slab's work function by up to about 0.3 eV.", "caution": "Some of these results are doubtful; see the notes after them.", "definitions": "The electron barrier is the sheet's conduction edge less the Fermi level, and the hole barrier the Fermi level less its valence edge. The spacing is between the two facing planes of atoms. The work of separation parts the two without letting either relax.", "free_sheet": {"structure": "1T", "lattice_A": [3.678, 3.678], "ionisation_energy_eV": 7.059, "electron_affinity_eV": 5.073}, "values": {"electron_barrier_eV": 0.325, "hole_barrier_eV": 1.661, "work_function_of_slab_underside_eV": 3.198, "vacuum_level_change_on_adding_sheet_eV": 2.004, "rigid_work_of_separation_J_per_m2": 1.788, "spacing_between_outer_planes_A": 2.555}, "cells": [{"contact_thickness": "4 planes", "contact_strains": [0.0231, -0.0155], "area_A2": 58.58, "weight": 0.5, "values": {"electron_barrier_eV": 0.312, "hole_barrier_eV": 1.674, "work_function_of_slab_underside_eV": 3.18, "vacuum_level_change_on_adding_sheet_eV": 2.001, "rigid_work_of_separation_J_per_m2": 1.73, "spacing_between_outer_planes_A": 2.548}, "largest_force_eV_per_A": 0.038, "structure_from_learned_potential": {"cell_A": [[-0.0, 6.371, 0.0], [-9.195, -3.185, 0.0], [0.0, 0.0, 26.365]], "symbols": ["Zr", "S", "S", "Zr", "S", "S", "Zr", "S", "S", "Zr", "S", "S", "Zr", "S", "S", "Nb", "Nb", "Nb", "Nb", "Nb", "Nb", "N", "N", "N", "N", "N", "N", "Nb", "Nb", "Nb", "Nb", "Nb", "Nb", "N", "N", "N", "N", "N", "N", "Nb", "Nb", "Nb", "Nb", "Nb", "Nb", "N", "N", "N", "N", "N", "N", "Nb", "Nb", "Nb", "Nb", "Nb", "Nb", "N", "N", "N", "N", "N", "N"], "positions_A": [[-12.539, 5.294, 17.904], [-12.552, 7.397, 19.364], [-10.689, 6.383, 16.444], [-8.856, 5.293, 17.909], [-8.843, 7.4, 19.365], [-6.942, 6.366, 16.404], [-10.698, 8.479, 17.988], [-10.7, 10.636, 19.357], [-8.911, 9.529, 16.421], [-5.182, 5.288, 17.944], [-5.167, 7.427, 19.351], [-3.3, 6.341, 16.423], [-7.02, 8.473, 17.938], [-7.035, 10.608, 19.354], [-5.259, 9.554, 16.403], [0.051, -0.01, 13.734], [-3.112, -0.013, 13.734], [-6.287, -0.008, 13.73], [-0.074, 3.175, 13.668], [-3.02, 3.18, 13.661], [-5.981, 3.18, 13.726], [-7.669, -1.629, 13.866], [-1.539, 1.566, 13.863], [-4.595, 1.556, 13.862], [-7.668, 1.609, 13.861], [-1.536, 4.788, 13.856], [-4.597, 4.796, 13.862], [-7.663, 1.593, 11.72], [-1.533, 4.778, 11.72], [-4.598, 4.778, 11.72], [-7.663, -1.593, 11.72], [-1.533, 1.593, 11.72], [-4.598, 1.593, 11.72], [-6.13, 3.185, 11.501], [0.0, 0.0, 11.501], [-3.065, 0.0, 11.501], [-6.13, 0.0, 11.501], [0.0, 3.185, 11.501], [-3.065, 3.185, 11.501], [-6.13, 0.0, 9.195], [0.0, 3.185, 9.195], [-3.065, 3.185, 9.195], [-6.13, 3.185, 9.195], [0.0, 0.0, 9.195], [-3.065, 0.0, 9.195], [-4.598, 1.593, 9.402], [-7.663, 1.593, 9.402], [-1.533, 4.778, 9.402], [-4.598, -1.593, 9.402], [-7.663, -1.593, 9.402], [-1.533, 1.593, 9.402], [-4.598, -1.593, 7.27], [-7.663, -1.593, 7.27], [-1.533, 1.593, 7.27], [-4.598, 1.593, 7.27], [-7.663, 1.593, 7.27], [-1.533, 4.778, 7.27], [-3.065, 0.0, 7.0], [-6.13, 0.0, 7.0], [0.0, 3.185, 7.0], [-3.065, 3.185, 7.0], [-6.13, 3.185, 7.0], [0.0, 6.371, 7.0]]}, "structure_after_dft": {"cell_A": [[-0.0, 6.371, 0.0], [-9.195, -3.185, 0.0], [0.0, 0.0, 26.365]], "symbols": ["Zr", "S", "S", "Zr", "S", "S", "Zr", "S", "S", "Zr", "S", "S", "Zr", "S", "S", "Nb", "Nb", "Nb", "Nb", "Nb", "Nb", "N", "N", "N", "N", "N", "N", "Nb", "Nb", "Nb", "Nb", "Nb", "Nb", "N", "N", "N", "N", "N", "N", "Nb", "Nb", "Nb", "Nb", "Nb", "Nb", "N", "N", "N", "N", "N", "N", "Nb", "Nb", "Nb", "Nb", "Nb", "Nb", "N", "N", "N", "N", "N", "N"], "positions_A": [[-12.529, 5.318, 17.849], [-12.54, 7.412, 19.331], [-10.694, 6.406, 16.328], [-8.872, 5.316, 17.856], [-8.874, 7.415, 19.333], [-6.943, 6.393, 16.402], [-10.702, 8.499, 17.933], [-10.709, 10.651, 19.304], [-8.886, 9.541, 16.399], [-5.181, 5.312, 17.955], [-5.156, 7.459, 19.334], [-3.328, 6.355, 16.398], [-7.025, 8.495, 17.954], [-7.06, 10.643, 19.336], [-5.268, 9.578, 16.4], [0.152, 0.006, 13.795], [-3.198, 0.002, 13.795], [-6.374, 0.0, 13.795], [-0.169, 3.181, 13.75], [-2.918, 3.17, 13.742], [-5.885, 3.185, 13.792], [-7.664, -1.626, 13.917], [-1.53, 1.448, 13.879], [-4.597, 1.545, 13.914], [-7.669, 1.634, 13.908], [-1.535, 4.918, 13.858], [-4.592, 4.825, 13.905], [-7.663, 1.593, 11.75], [-1.533, 4.778, 11.75], [-4.598, 4.778, 11.75], [-7.663, -1.593, 11.75], [-1.533, 1.593, 11.75], [-4.598, 1.593, 11.75], [-6.13, 3.185, 11.548], [0.0, 0.0, 11.548], [-3.065, 0.0, 11.548], [-6.13, 0.0, 11.548], [0.0, 3.185, 11.548], [-3.065, 3.185, 11.548], [-6.13, 0.0, 9.275], [0.0, 3.185, 9.275], [-3.065, 3.185, 9.275], [-6.13, 3.185, 9.275], [0.0, 0.0, 9.275], [-3.065, 0.0, 9.275], [-4.598, 1.593, 9.447], [-7.663, 1.593, 9.447], [-1.533, 4.778, 9.447], [-4.598, -1.593, 9.447], [-7.663, -1.593, 9.447], [-1.533, 1.593, 9.447], [-4.598, -1.593, 7.328], [-7.663, -1.593, 7.328], [-1.533, 1.593, 7.328], [-4.598, 1.593, 7.328], [-7.663, 1.593, 7.328], [-1.533, 4.778, 7.328], [-3.065, 0.0, 6.997], [-6.13, 0.0, 6.997], [0.0, 3.185, 6.997], [-3.065, 3.185, 6.997], [-6.13, 3.185, 6.997], [0.0, 6.371, 6.997]]}}, {"contact_thickness": "5 planes", "contact_strains": [0.0231, -0.0155], "area_A2": 58.58, "weight": 0.5, "values": {"electron_barrier_eV": 0.339, "hole_barrier_eV": 1.647, "work_function_of_slab_underside_eV": 3.215, "vacuum_level_change_on_adding_sheet_eV": 2.007, "rigid_work_of_separation_J_per_m2": 1.845, "spacing_between_outer_planes_A": 2.562}, "largest_force_eV_per_A": 0.021, "structure_from_learned_potential": {"cell_A": [[-0.0, 6.371, 0.0], [-9.195, -3.185, 0.0], [0.0, 0.0, 28.541]], "symbols": ["Zr", "S", "S", "Zr", "S", "S", "Zr", "S", "S", "Zr", "S", "S", "Zr", "S", "S", "Nb", "Nb", "Nb", "Nb", "Nb", "Nb", "N", "N", "N", "N", "N", "N", "Nb", "Nb", "Nb", "Nb", "Nb", "Nb", "N", "N", "N", "N", "N", "N", "Nb", "Nb", "Nb", "Nb", "Nb", "Nb", "N", "N", "N", "N", "N", "N", "Nb", "Nb", "Nb", "Nb", "Nb", "Nb", "N", "N", "N", "N", "N", "N", "Nb", "Nb", "Nb", "Nb", "Nb", "Nb", "N", "N", "N", "N", "N", "N"], "positions_A": [[-16.227, -1.076, 20.14], [-16.27, 1.069, 21.54], [-14.489, 0.013, 18.582], [-12.567, -1.062, 20.067], [-12.56, 1.035, 21.532], [-10.721, 0.028, 18.559], [-14.411, 2.108, 20.142], [-14.37, 4.255, 21.541], [-12.537, 3.164, 18.587], [-8.876, -1.063, 20.066], [-8.883, 1.035, 21.531], [-6.953, 0.012, 18.582], [-10.721, 2.121, 20.14], [-10.722, 4.276, 21.505], [-8.91, 3.163, 18.585], [0.15, -0.007, 15.949], [-3.206, 0.001, 15.951], [-6.192, -0.008, 15.946], [-0.168, 3.178, 15.906], [-2.902, 3.18, 15.904], [-6.068, 3.196, 15.943], [-7.665, -1.566, 15.995], [-1.531, 1.506, 15.982], [-4.597, 1.621, 15.989], [-7.66, 1.561, 15.986], [-1.529, 4.857, 15.967], [-4.589, 4.749, 15.989], [-7.663, 1.593, 13.764], [-1.533, 4.778, 13.764], [-4.598, 4.778, 13.764], [-7.663, -1.593, 13.764], [-1.533, 1.593, 13.764], [-4.598, 1.593, 13.764], [-6.13, 3.185, 13.872], [0.0, 0.0, 13.872], [-3.065, 0.0, 13.872], [-6.13, 0.0, 13.872], [0.0, 3.185, 13.872], [-3.065, 3.185, 13.872], [-6.13, 0.0, 11.72], [0.0, 3.185, 11.72], [-3.065, 3.185, 11.72], [-6.13, 3.185, 11.72], [0.0, 0.0, 11.72], [-3.065, 0.0, 11.72], [-4.598, 1.593, 11.472], [-7.663, 1.593, 11.472], [-1.533, 4.778, 11.472], [-4.598, -1.593, 11.472], [-7.663, -1.593, 11.472], [-1.533, 1.593, 11.472], [-4.598, -1.593, 9.2], [-7.663, -1.593, 9.2], [-1.533, 1.593, 9.2], [-4.598, 1.593, 9.2], [-7.663, 1.593, 9.2], [-1.533, 4.778, 9.2], [-3.065, 0.0, 9.44], [-6.13, 0.0, 9.44], [0.0, 3.185, 9.44], [-3.065, 3.185, 9.44], [-6.13, 3.185, 9.44], [0.0, 6.371, 9.44], [-3.065, 3.185, 7.284], [-6.13, 3.185, 7.284], [0.0, 0.0, 7.284], [-3.065, 0.0, 7.284], [-6.13, 0.0, 7.284], [0.0, 3.185, 7.284], [-1.533, 4.778, 7.0], [-4.598, -1.593, 7.0], [-7.663, -1.593, 7.0], [-1.533, 1.593, 7.0], [-4.598, 1.593, 7.0], [-7.663, 1.593, 7.0]]}, "structure_after_dft": {"cell_A": [[-0.0, 6.371, 0.0], [-9.195, -3.185, 0.0], [0.0, 0.0, 28.541]], "symbols": ["Zr", "S", "S", "Zr", "S", "S", "Zr", "S", "S", "Zr", "S", "S", "Zr", "S", "S", "Nb", "Nb", "Nb", "Nb", "Nb", "Nb", "N", "N", "N", "N", "N", "N", "Nb", "Nb", "Nb", "Nb", "Nb", "Nb", "N", "N", "N", "N", "N", "N", "Nb", "Nb", "Nb", "Nb", "Nb", "Nb", "N", "N", "N", "N", "N", "N", "Nb", "Nb", "Nb", "Nb", "Nb", "Nb", "N", "N", "N", "N", "N", "N", "Nb", "Nb", "Nb", "Nb", "Nb", "Nb", "N", "N", "N", "N", "N", "N"], "positions_A": [[-16.123, -1.08, 20.111], [-16.18, 1.067, 21.496], [-14.391, 0.014, 18.52], [-12.449, -1.075, 19.977], [-12.463, 1.015, 21.479], [-10.617, 0.026, 18.475], [-14.31, 2.105, 20.114], [-14.259, 4.26, 21.486], [-12.462, 3.129, 18.542], [-8.803, -1.062, 20.019], [-8.782, 1.041, 21.491], [-6.861, 0.006, 18.565], [-10.632, 2.109, 20.096], [-10.637, 4.266, 21.459], [-8.81, 3.152, 18.569], [0.286, -0.004, 15.999], [-3.023, 0.022, 15.971], [-6.298, 0.017, 15.978], [-0.302, 3.178, 15.99], [-2.966, 3.184, 15.941], [-6.14, 3.183, 15.973], [-7.679, -1.51, 15.996], [-1.522, 1.472, 15.99], [-4.59, 1.55, 15.934], [-7.689, 1.512, 16.003], [-1.528, 4.904, 15.973], [-4.593, 4.82, 15.922], [-7.663, 1.593, 13.755], [-1.533, 4.778, 13.755], [-4.598, 4.778, 13.755], [-7.663, -1.593, 13.755], [-1.533, 1.593, 13.755], [-4.598, 1.593, 13.755], [-6.13, 3.185, 13.88], [0.0, 0.0, 13.88], [-3.065, 0.0, 13.88], [-6.13, 0.0, 13.88], [0.0, 3.185, 13.88], [-3.065, 3.185, 13.88], [-6.13, 0.0, 11.716], [0.0, 3.185, 11.716], [-3.065, 3.185, 11.716], [-6.13, 3.185, 11.716], [0.0, 0.0, 11.716], [-3.065, 0.0, 11.716], [-4.598, 1.593, 11.477], [-7.663, 1.593, 11.477], [-1.533, 4.778, 11.477], [-4.598, -1.593, 11.477], [-7.663, -1.593, 11.477], [-1.533, 1.593, 11.477], [-4.598, -1.593, 9.241], [-7.663, -1.593, 9.241], [-1.533, 1.593, 9.241], [-4.598, 1.593, 9.241], [-7.663, 1.593, 9.241], [-1.533, 4.778, 9.241], [-3.065, 0.0, 9.439], [-6.13, 0.0, 9.439], [0.0, 3.185, 9.439], [-3.065, 3.185, 9.439], [-6.13, 3.185, 9.439], [0.0, 6.371, 9.439], [-3.065, 3.185, 7.307], [-6.13, 3.185, 7.307], [0.0, 0.0, 7.307], [-3.065, 0.0, 7.307], [-6.13, 0.0, 7.307], [0.0, 3.185, 7.307], [-1.533, 4.778, 6.962], [-4.598, -1.593, 6.962], [-7.663, -1.593, 6.962], [-1.533, 1.593, 6.962], [-4.598, 1.593, 6.962], [-7.663, 1.593, 6.962]]}}], "notes_on_the_results": {"notes": ["the sheet is chemically bound, by over 1 J/m², so mixed states may lie in its gap, and the barriers only say where the free sheet's edges would lie"]}, "run_times": ["starting structure from the learned potential PET-MAD, 2 runs (63 to 75 atoms): 54 to 69 s each on 16 vCPUs (AMD EPYC).", "r²SCAN+rVV10 relaxation in our DFT code, 2 runs (63 to 75 atoms): 206 to 617 s each on 16 vCPUs (AMD EPYC).", "r²SCAN+rVV10 single point in our DFT code (63 atoms): 97 s on 16 vCPUs (AMD EPYC).", "r²SCAN+rVV10 single points on the whole and its two parts in our DFT code, 2 runs (63 to 75 atoms): 74 to 336 s each on 16 vCPUs (AMD EPYC, Intel Xeon).", "r²SCAN+rVV10 single point in our DFT code (75 atoms): 133 s on 60 vCPUs (AMD EPYC)."]}